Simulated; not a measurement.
{"formula": "SrPd2Al5", "space_group": "Immm", "property": "surface energy and work function", "of": {"face": "(1 0 3)", "termination": "Pd, with 2 Al at 0.64 Å beneath it as cut"}, "method": {"name": "r²SCAN on a slab", "program": "dft", "known_error": "In our r²SCAN tests, work functions were 0.2 eV too low on average and up to 0.7 (37 faces of 16 crystals), and five elements' mean surface energies within 21% of measurement; compounds' are untested."}, "notes": ["The surface stress is rough: in our test on one face of a metal, it went from 0.8 to 1.9 N/m with the mesh and the thickness.", "The cut breaks 13.7 Al–Al (2.92 to 3.08 Å), 13.7 Sr–Al (3.44 to 3.73 Å), 10.3 Pd–Al (2.39 to 2.62 Å), 3.4 Sr–Pd (3.33 Å) and 1.7 Sr–Sr (4.11 Å) bonds per nm², for the two new faces together.", "The slab is bare and stoichiometric. A learned potential (PET-OMat) chose its cut and starting positions, from which r²SCAN relaxed it. A reconstruction may have been missed, and no other thickness was tried."], "structure": {"cell": {"a": 4.11, "b": 7.346, "c": 10.009}, "sites": [["Sr", "2a", 0, 0, 0], ["Pd", "4j", 0.5, 0, 0.2612], ["Al", "2d", 0.5, 0, 0.5], ["Al", "8l", 0, 0.1876, 0.346]], "relaxed_in": "r²SCAN", "starting_structure": "a calculated one from the Open Quantum Materials Database", "slab": {"atoms": 32, "thickness_A": 10.4, "surface_cell": {"a": 7.35, "b": 8.75, "gamma": 114.8}}}, "values": {"surface_energy_J_per_m2": 1.12, "work_function_eV": 3.9, "tensile_surface_stress_averaged_over_directions_N_per_m": 0.5, "outer_atoms_move_out_from_slab_middle_A": {"Pd": -0.17}}, "ground_state": {"method": "r²SCAN", "program": "dft", "energy_above_hull_meV_per_atom": 0, "magnetic_order": "none"}, "run_times": {"this_property": ["The learned potential PET-OMat, first guess at the structure, which DFT may not use (8 atoms): 8 s on 4 vCPUs (AMD EPYC).", "The learned potential PET-OMat, screening and relaxations of candidate slabs, 3 runs (at most 112 atoms): from 24 s (1 face) to 2.4 min (13 faces) on 16 vCPUs, summing to 3.7 min.", "r²SCAN relaxation in a fixed cell, 4 runs (cell with vacuum): from 19 s (32 atoms, 25 k-points, 4 steps) to 83 s (24 atoms, 81 k-points, 4 steps) on 16 vCPUs, summing to 2.9 min.", "r²SCAN single point, 8 runs: from 10 s (8 atoms, 1,536 k-points) to 1.8 min (24 atoms, 196 k-points, cell with vacuum) on 16 vCPUs, summing to 8.1 min.", "Together these used 3.9 vCPU-hours.", "These runs were for 4 cuts of its faces together."]}}